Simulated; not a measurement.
{"formula": "GdNi2Si2", "space_group": "I4/mmm", "property": "Bader charges", "method": {"name": "r²SCAN, with Bader's analysis of the density", "program": "our DFT code", "known_error": "In our tests on over 100 crystals, our DFT code's and VASP's mean charges of an element differed by 0.01 e in the median, and by about 0.3 e at most, in perchlorates, where our DFT code's match a calculation with all the electrons."}, "notes": ["A Bader charge is not an oxidation state: in a salt it's usually smaller, and in an alloy it also counts how the atoms share the space.", "Our own script averages the atoms' charges, and gives any maximum of the density on a bond between two like atoms of a non-metal or metalloid to those atoms.", "Electrons between the atoms, as in an electride, count as an atom's unless the density has a maximum there.", "The remaining notes are on the crystal's structure and ground state.", "r²SCAN can choose the wrong magnetic order in a metal."], "structure": {"cell": {"a": 3.966, "c": 9.534}, "sites": [["Gd", "2a", 0, 0, 0], ["Ni", "4d", 0, 0.5, 0.25], ["Si", "4e", 0, 0, 0.3709]], "relaxed_in": "r²SCAN", "starting_structure": "a calculated one from the Materials Project"}, "values": {"mean_charges_e": {"Gd": 1.59, "Ni": -0.58, "Si": -0.22}, "mean_basin_volumes_Å3": {"Gd": 16.2, "Ni": 13.8, "Si": 15.6}}, "ground_state": {"method": "r²SCAN", "program": "our DFT code", "energy_above_hull_meV_per_atom": 0, "magnetic_order": "antiferromagnetic"}, "run_times": {"this_property": ["Our DFT code, r²SCAN single point with Bader charges (10 atoms, 600 k-points, spin-polarised): 18 s on 16 vCPUs (AMD EPYC)."]}}